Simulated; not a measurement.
{"step": "Co(Me-amd)2* → Co(Me-amd)* + Me-amd*", "covered_by": "Cl*, 10 in the cell, or 6.4 a nm²", "abbreviations": {"Me-amd": "N,N'-dimethylacetamidinate, C4H9N2"}, "face": "CoSi(100)", "about": "Part of a network of reactions for the thermal atomic layer deposition of CoSi on itself. The slab was cut from the crystal at rev-vdW-DF2's lattice (a = 4.419 Å), and is 7.5 Å thick, with its lowest 50% of atoms held and Co and Si outermost. In rev-vdW-DF2 it had the lowest surface energy, by only 1 to 3%, of 29 endings of 6 low-index faces that aren't polar, each in its smallest cell, at chemical potentials midway between those of the film's equilibria with its two neighbouring solids. In rev-vdW-DF2's tests of this slab with Cl, CO and an adatom, a finer k-mesh than the energies' moved an energy of adsorption by up to 0.008 eV (0.5%), a wider cell (where the site was the same) by 0.005 eV (0.3%), and more held layers by 0.01 eV (0.7%), where the percentages are of those energies' mean size. The clean slab has no moment in rev-vdW-DF2, but r²SCAN+rVV10 has a magnetic state that is 20 meV an atom lower, which isn't used.", "method": "Plane-wave PAW DFT in our DFT code. rev-vdW-DF2 made the structures and vibrations, from starts that learned potentials proposed, and r²SCAN+rVV10, optB88-vdW and RPBE are single points on those structures. optB88-vdW is close kin to rev-vdW-DF2, so their agreement shows little. RPBE has no dispersion, so it binds large fragments too weakly, to the slab and to each other. A star marks what is adsorbed. Energies are electronic, with no zero-point energy unless they say so. PET-MAD ran with D3 dispersion. The slab is Co64Si64, with its lowest 64 atoms held, in a cell of 1.56 nm² by 25 Å, with a dipole correction. Its k-mesh is 2×2 shifted for structures and 2×2 shifted for energies, which are extrapolated from a Gaussian smearing of 0.2 eV. Each energy had a search for lower electronic states. rev-vdW-DF2's also tested for a magnet, and the other methods have spin only where it found one. In a bond or a structure the slab's atoms are marked (s) and the layer's (l), and z is from the slab's highest atom under the layer alone. Atoms count as bonded within 1.22 times the sum of their covalent radii plus 0.1 Å, and hollows of different stacking aren't told apart. Wavenumbers are with the slab held still, so by the reduced mass the stretch of a bond to one of its atoms is too low, by up to about half where that atom is much the lighter. The layer is held still too, so the stretch of a heavy atom's bond to one of its light atoms can be several times too low. The layer's copies are spectators, and whatever the equation names is added to them. Every structure has that same count, which stay whole on the slab but are arranged anew, and its energy is taken against the layer alone, as its own search arranged it, which needn't be the lowest way. What is added can squeeze the spectators into the rest of a small cell, which can cost more than on a wide face at this coverage. Only a metal atom that is added, bare or in a complex, may bond to spectators, and not if one of its ligands is their like. Any other bond to one counts as another species, and so as another step. Whether such a layer would form, or last at a process's temperature, isn't tested here. Each reactant and product is at its lowest found, in a cell of its own with the whole layer. But Co(Me-amd)2* was sought by landing the free molecule, so a lower form may lie behind a barrier. A path may pass through such a form, and the values still count from the given one.", "the_layer_alone_in_rev-vdW-DF2": {"copies_by_their_bonds": {"Cl to 1 Co and 1 Si": 6, "Cl to 1 Co": 2, "Cl to 1 Si": 2}}, "search": "The learned potential PET-MAD began 32 scans, tried tops in 128 further arrangements of the spectators, and refined the lowest. A further search put DFT's top on the clean face among the spectators. Another search began from a low pose of Co(Me-amd)2* that DFT had relaxed, and DFT also tried pulling that apart. DFT tried only the lowest few paths, and a lower one may exist. Moves between sites, of the spectators too, are taken to be faster than the step.", "known_errors": ["Against 15 barriers of small molecules on Ru, Rh, Ir and NiAl, derived from measurements (three are those of functionals that match molecular beams, one of them RPBE), the mean absolute error was 0.41 eV (46% of the mean size) in rev-vdW-DF2, 0.50 (55%) in r²SCAN+rVV10, 0.35 (39%) in optB88-vdW and 0.16 (18%) in RPBE. On average rev-vdW-DF2 put the 7 from the gas 0.56 eV (77%) too low, the 5 splittings on the surface 0.29 eV (31%) too low and the 3 recombinations 0.28 eV (22%) too high. In rev-vdW-DF2, 29 differences between them of over 0.2 eV (0.87 on average) were 58% off, and 86% had the right sign. So rev-vdW-DF2 missed our pass mark (0.2 eV and 25%, with differences under 50% off and 85% right in sign). RPBE met it. Trends between faces are barely tested. No measured case had a halogen, a precursor or a large ligand, or was on Mo or a silicide.", "In all 26 whole reactions that were checked against tabulated enthalpies (of metal halides, carbonyls and RuO₄), all four methods put the way from the gaseous precursor to the film too far uphill, by a mean 1.6 to 1.9 eV a molecule (47% to 57% of the mean size). Their spread doesn't show this error, and how it's shared among the steps is unknown.", "That check is of clean faces. Among spectators only two values were checked, water's binding among O on Ru and CO's barrier to burning among O on Rh (with 0.44 of a layer, against the measured 0.5), and the mean absolute error was 0.18 eV (20% of the mean size) in rev-vdW-DF2, 0.33 (37%) in r²SCAN+rVV10, 0.18 (21%) in optB88-vdW and 0.27 (30%) in RPBE. These are too few for a pass.", "A lower arrangement may exist. A fragment that is no step's reactant has seldom had such a start.", "Of 161 random states and tops on covered faces, a search twice as long from another seed found one lower by over 0.1 eV for 29 (18%), by 1.12 eV at most, and only a higher one for 25. It found one for 1 of the 2 that had none.", "In 14 random cases with no spin in the narrower cells, VASP's r²SCAN+rVV10 gave the saddles' heights over their two ends within 0.008 eV of this program's on average (1.0% of their mean size), and 0.04 eV at worst."], "outcome": "On the lowest proposed path DFT found no saddle, and its products relaxed straight back to the reactants. The path may rise further, so the barrier is a lower bound for it. The top is no stationary point: DFT relaxed it with its reacting coordinates held where PET-MAD's path was highest, and with springs on any other bond within the adsorbate that was about to part.", "top_above_the_reactants_eV": {"covered": {"r²SCAN+rVV10": 0.6, "optB88-vdW": 0.58, "RPBE": 0.75}}, "top_above_the_free_molecule_eV": {"covered": {"r²SCAN+rVV10": -2.34, "optB88-vdW": -2.31, "RPBE": 2.11, "signs": "differ, but only by RPBE's"}, "clean": {"rev-vdW-DF2": -3.29, "r²SCAN+rVV10": -3.35, "optB88-vdW": -3.32, "RPBE": -0.67}}, "entrance": "PET-MAD pressed the molecule through the layer onto the slab and lifted it off in several ways, and DFT relaxed only the highest point of the lowest one or two, with the height of its centre held and springs that keep its bonds from stretching far, which can raise it. A point whose layer then moved by over 0.8 Å is passed over, so the easiest way in may be lower. It lay 3.8 Å from the slab, and at -1.35 eV against the free molecule in rev-vdW-DF2. So no clear barrier over the gas was seen, but the potential may hide one further in.", "rates": {"about": "By transition-state theory, at kT/h over the highest in free energy of the top and the two sides, with no tunnelling, diffusion or count of equivalent paths. Where two fragments meet, a constant is per site, and is to be multiplied by both coverages. The adsorbate's atoms vibrate harmonically on a rigid slab, with imaginary modes and those under 50 cm⁻¹ raised to that, which understates the entropy of what is loosely bound. They leave out the layer's own vibrations and the entropy of its arrangements. The products apart have no energy here, so no rise to them is counted.", "°C": [200, 300, 400], "forward": {"rev-vdW-DF2_zero_point_change_to_the_top_eV": -0.04, "rev-vdW-DF2_prefactor_over_the_top_at_300_°C_per_s": "1.0e+13", "log10_rate_constant_per_s": {"rev-vdW-DF2": [7.0, 8.1, 8.9], "r²SCAN+rVV10": [6.9, 8.0, 8.8], "optB88-vdW": [7.2, 8.2, 9.0], "RPBE": [5.3, 6.7, 7.7], "range": [1.9, 1.5, 1.3], "range_without_RPBE": [0.3, 0.2, 0.2]}}, "from_the_gas": {"about": "Of an ideal gas that is trapped at every collision, and then either leaves or takes this step, on 15 sites a nm². It assumes a free way to where the path begins, which may be a ready hole in the layer, so the real chance may be orders of magnitude lower.", "collisions_per_site_and_s_at_10_Pa": [5300.0, 4800.0, 4500.0], "log10_chance_per_collision_if_the_way_in_is_free": {"rev-vdW-DF2": [0.0, 0.0, 0.0], "r²SCAN+rVV10": [0.0, 0.0, 0.0], "optB88-vdW": [0.0, 0.0, 0.0], "RPBE": [-36.5, -32.3, -29.4], "range": [36.5, 32.3, 29.4], "range_without_RPBE": [0.0, 0.0, 0.0]}}}, "in_rev-vdW-DF2": {"apart": {"Co(Me-amd)2*": "Co to 3 Co and 2 Si; N to 1 Co (×2); N to 1 Si"}, "along_the_path": {"before": {"eV_against_the_top_on_the_structures_mesh": -0.32, "parting_Co1–N27_Å": 2.01, "bonded": "Co to 1 Co and 2 Si; N to 1 Co (×2); N to 1 Si"}, "top": {"eV_against_the_top_on_the_structures_mesh": 0.0, "parting_Co1–N27_Å": 1.95, "bonded": "Co to 2 Co and 2 Si; N to 1 Co (×2); N to 1 Si"}}, "at_the_top": {"bonds_to_the_slab_Å": {"Co1–Si(s)": [2.4, 2.8], "Co1–Co(s)": [2.54, 2.81], "N6–Co(s)": [1.94], "N21–Si(s)": [1.88], "N27–Co(s)": [1.93]}, "own_bonds_Å": {"Co1–N6": 2.01, "C2–N6": 1.48, "N6–C7": 1.44, "C7–C8": 1.48, "Co1–N12": 1.94, "C7–N12": 1.29, "N12–C13": 1.45, "C17–N21": 1.46, "Co1–C22": 2.2, "N21–C22": 1.35, "C22–C23": 1.5, "Co1–N27": 1.95, "C22–N27": 1.38, "N27–C28": 1.47}, "bader_charge_e": -0.03, "bader_charges_e": {"Co1": 0.63, "C2": 0.29, "N6": -0.98, "C7": 0.95, "C8": 0.02, "N12": -1.16, "C13": 0.32, "C17": 0.3, "N21": -1.35, "C22": 0.83, "C23": 0.03, "N27": -1.04, "C28": 0.3}, "work_function_eV": {"the_layer_alone": 6.02, "with_it": 4.55}, "wavenumbers_cm-1": "53i 63 91 96 117 122 140 150 158 167 174 181 216 230 252 254 256 273 285 293 313 331 349 365 382 405 418 433 436 514 526 527 576 605 640 789 795 928 943 980 987 1007 1015 1064 1072 1079 1083 1095 1102 1109 1125 1132 1141 1224 1317 1342 1351 1364 1375 1378 1392 1396 1402 1409 1410 1417 1420 1425 1433 1436 1446 1449 1453 1463 1664 2893 2928 2935 2941 2964 2970 2973 2999 3011 3032 3039 3040 3045 3049 3061 3070 3079 3091", "to_the_nearest_spectators_Å": ["H14–Cl(l) 2.28", "H19–Cl(l) 2.43", "H20–Cl(l) 2.51"]}}, "notes": ["Each method takes the free molecule at its own lowest spin, with 1 unpaired electron in rev-vdW-DF2, but 3 in r²SCAN+rVV10. On the surface they all began from rev-vdW-DF2's spin, so one that favours another may bind it too weakly, by up to several tenths of an eV.", "On the clean face, the reactants are still whole on both sides of the saddle, so it only changes how they're bound. ", "In RPBE the reactant lies above the free molecule at this structure, so barriers and rates from that state mean little there."], "doubts": ["Some of these results are doubtful; see the notes after them."], "notes_on_the_results": {"doubts": ["Co(Me-amd)2* has a moment, but r²SCAN+rVV10 would make the whole slab a magnet. So that method ran without spin, and its energy includes rev-vdW-DF2's change with spin, of -0.05 eV.", "Co(Me-amd)2* on the clean face has a moment, but r²SCAN+rVV10 would make the whole slab a magnet. So that method ran without spin, and its energy includes rev-vdW-DF2's change with spin, of -0.06 eV.", "The clean face's top has a moment, but r²SCAN+rVV10 would make the whole slab a magnet. So that method ran without spin, and its energy includes rev-vdW-DF2's change with spin, of -0.05 eV.", "Another path has a saddle in rev-vdW-DF2, at +0.82 eV from this top."]}, "run_times": ["a search for a fragment's layers with the learned potential PET-MAD (152 atoms): 6,152 s on 16 vCPUs (AMD EPYC).", "anneals by molecular dynamics, and relaxations with a learned potential, and not DFT (138 atoms): 116 s on one shared H100.", "relaxations with a learned potential, and not DFT (138 atoms): 2 s on one shared H100.", "rev-vdW-DF2 relaxation of a slab in our DFT code, 4 runs (138 atoms): 131 to 196 s each on 16 vCPUs (AMD EPYC).", "rev-vdW-DF2 single point on a slab in our DFT code, with a search for lower electronic states, 3 runs (138 to 169 atoms): 52 to 1,627 s each on 16 vCPUs (AMD EPYC).", "a search for a fragment's poses with the learned potential PET-MAD (159 atoms): 3,220 s on 16 vCPUs (AMD EPYC).", "a search for a step's saddles with the learned potential PET-MAD, 4 runs (159 to 169 atoms): 2,932 to 6,906 s each on 16 vCPUs (AMD EPYC, Intel Xeon).", "a search for a fragment's poses among spectators with the learned potential PET-MAD (169 atoms): 3,246 s on 16 vCPUs (AMD EPYC).", "rev-vdW-DF2 search for a saddle and its ends in our DFT code, with the learned potential PET-MAD choosing the steps, 3 runs (169 atoms): 4,105 to 11,554 s each on 16 vCPUs (Intel Xeon).", "r²SCAN+rVV10 single point on a slab in our DFT code, with a search for lower electronic states, 2 runs (138 to 169 atoms): 284 to 303 s each on 16 vCPUs (AMD EPYC).", "optB88-vdW single point on a slab in our DFT code, with a search for lower electronic states, 2 runs (138 to 169 atoms): 83 to 182 s each on 16 vCPUs (AMD EPYC, Intel Xeon).", "RPBE single point on a slab in our DFT code, with a search for lower electronic states, 2 runs (138 to 169 atoms): 59 to 199 s each on 16 vCPUs (AMD EPYC, Intel Xeon).", "rev-vdW-DF2 force constants of an adsorbate by finite differences in our DFT code, 6 runs (169 atoms): 1,085 to 3,017 s each on 16 vCPUs (AMD EPYC, Intel Xeon)."]}